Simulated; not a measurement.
{"series": "Wet etching of In(OH)₂(H₂O)–NH₂, with 3 further water molecules", "what_changes": "the etchant", "about": "These values are gathered from the members' own records, and the series may have further members that aren't given here. A pair of members is compared in the methods that have both. The methods disagree on it if two put it in opposite orders, each by more than any stated margin, and it's otherwise too close to tell if one is within that margin. Signs are counted likewise. A percentage is null where the mean size is within the margin. Agreement between methods doesn't show that they're right.", "quantities": [{"quantity": "the free-energy barrier at 25 °C, in kJ/mol, as the largest rise from the separate reactants, their complex or an intermediate", "methods_and_checks": ["Each cluster is a free molecule, whose name gives the bond that breaks after a dash, or as atoms 1 and 2 of its SMILES, and one step's rate isn't a film's etch rate. The functionals' values are def2-TZVPD single points by PySCF 2.15.1, in SMD water unless another continuum is named, on B3LYP-D4's structures, which a learned potential proposed, and with B3LYP-D4's vibrations. Any CCSD(T) is Psi4 1.11's DLPNO, with MP2's correction to the basis limit and ωB97M-V's solvation. The separate reactants are the cluster alone, and the etchant with its waters, each at 1 mol/L but for water, which is pure. Every method's barrier is along the path whose top is the lowest found by ωB97M-V, though it may start from a minimum beside that path, and every method's highest free energy is on that same path, which needn't be the lowest by the other methods. These calculations missed their check against measurements. ωB97M-V's barriers are 13 kJ/mol (17%) off on average for molecules in water, and order 49 of 53 clearly different pairs rightly, but its differences are about as far off as the measured ones are large. Against films' etch rates it's 27 kJ/mol (30%) off for Si, Ge and their compounds, and 44 (54%) too low for metals' oxides. It orders only 24 of 35 clear pairs of films rightly, and wrongly makes nitride faster than silica in dilute HF, and Ge slower than Si in H₂O₂.", "A metal starts with at most four neighbours here, fewer than it has in many solids, and so may react far more easily than its film. Its levels include its uptake of water, which is taken to be fast, so they aren't like for like with a nonmetal's. It can take up only the case's own few waters, which it shares with any second metal, so it may still have too few.", {"for": ["OH⁻", "H₃O⁺ (hydrolysis)"], "about": "Water's own path also runs in such a bath, so a barrier above water's doesn't mean that this etchant slows the step."}, {"for": ["HCl", "HBr"], "about": "The etchant's parts start together, and the cost of bringing them together from a dilute bath is left out."}, {"for": ["H₂O₂, as an oxidant"], "about": "In our oxidations by peroxides, ωB97M-V is on average 14 kJ/mol (about 12% of the barrier) above CCSD(T) at 100 highest saddles whose O–O is over 1.7 Å, by up to 49, but on average level with it at 292 shorter ones. So a barrier with a long O–O is probably too high, and its choice between two mechanisms with unlike O–O lengths is unreliable."}, {"for": ["H₂O₂, as an oxidant", "Br₂, as an oxidant"], "about": "The products' complex is the lowest oxidised form that was found, which may lie further steps beyond the last saddle."}], "members": [{"member": "water", "note": "Hydrolysis. The cluster's form has NH₃(In) and OH(In) in place of the named form's NH₂(In) and OH₂(In), since none was found that is clearly lower by ωB97M-V.", "ωB97M-V": 41.7, "PBE0-D3(BJ)": 37.5, "r²SCAN-D4": 41.0, "LC-ωPBE-D3(BJ)": 42.7, "ωB97M-V in C-PCM": 43.2}, {"member": "OH⁻", "note": "Hydrolysis. The cluster's form has NH₃(In) and OH(In) in place of the named form's NH₂(In) and OH₂(In), since none was found that is clearly lower by ωB97M-V.", "ωB97M-V": 27.9, "PBE0-D3(BJ)": 24.9, "r²SCAN-D4": 31.1, "LC-ωPBE-D3(BJ)": 27.7, "ωB97M-V in C-PCM": 23.2}, {"member": "H₃O⁺ (hydrolysis)", "note": "Hydrolysis. The cluster's form has NH₃(In) and OH(In) in place of the named form's NH₂(In) and OH₂(In), since none was found that is clearly lower by ωB97M-V.", "ωB97M-V": 55.3, "PBE0-D3(BJ)": 55.3, "r²SCAN-D4": 57.9, "LC-ωPBE-D3(BJ)": 58.3, "ωB97M-V in C-PCM": 64.0}, {"member": "HF", "note": "Binding first. The cluster's form has NH₃(In) and OH(In) in place of the named form's NH₂(In) and OH₂(In), since none was found that is clearly lower by ωB97M-V.", "ωB97M-V": 49.7, "PBE0-D3(BJ)": 47.4, "r²SCAN-D4": 51.9, "LC-ωPBE-D3(BJ)": 50.8, "ωB97M-V in C-PCM": 50.5}, {"member": "H₃PO₄", "note": "Binding first. The cluster's form has NH₃(In) and OH(In) in place of the named form's NH₂(In) and OH₂(In), since none was found that is clearly lower by ωB97M-V.", "ωB97M-V": 54.9, "PBE0-D3(BJ)": 59.2, "r²SCAN-D4": 55.4, "LC-ωPBE-D3(BJ)": 59.2, "ωB97M-V in C-PCM": 54.9}, {"member": "HCl", "note": "Binding first. Its zero leaves out the coming together of Cl⁻ and H₃O⁺ from a dilute bath, whose free energy is +22 kJ/mol by ωB97M-V at 1 mol/L, from three waters round each. The cluster's form has NH₃(In) and OH(In) in place of the named form's NH₂(In) and OH₂(In), since none was found that is clearly lower by ωB97M-V.", "ωB97M-V": 49.9, "PBE0-D3(BJ)": 47.8, "r²SCAN-D4": 51.7, "LC-ωPBE-D3(BJ)": 50.9, "ωB97M-V in C-PCM": 52.4}, {"member": "HBr", "note": "Binding first. Its zero leaves out the coming together of Br⁻ and H₃O⁺ from a dilute bath, whose free energy is +25 kJ/mol by ωB97M-V at 1 mol/L, from three waters round each. The cluster's form has NH₃(In) and OH(In) in place of the named form's NH₂(In) and OH₂(In), since none was found that is clearly lower by ωB97M-V.", "ωB97M-V": 46.8, "PBE0-D3(BJ)": 45.1, "r²SCAN-D4": 48.5, "LC-ωPBE-D3(BJ)": 48.3, "ωB97M-V in C-PCM": 50.2}, {"member": "H₂O₂, as an oxidant", "note": "Oxidation in several steps. The cluster's form has NH₃(In) and OH(In) in place of the named form's NH₂(In) and OH₂(In), since none was found that is clearly lower by ωB97M-V.", "ωB97M-V": 142.2, "PBE0-D3(BJ)": 141.2, "r²SCAN-D4": 103.1, "LC-ωPBE-D3(BJ)": 169.6, "ωB97M-V in C-PCM": 146.5}, {"member": "Br₂, as an oxidant", "note": "Oxidation in several steps. The cluster's form has NH₃(In) and OH(In) in place of the named form's NH₂(In) and OH₂(In), since none was found that is clearly lower by ωB97M-V. Its record lists a doubt.", "ωB97M-V": 65.7, "PBE0-D3(BJ)": 67.0, "r²SCAN-D4": 63.7, "LC-ωPBE-D3(BJ)": 69.8, "ωB97M-V in C-PCM": 51.5}], "agreement": {"margin": 4.0, "all methods": {"on_each_member's_sign": {"agree": 9, "disagree": 0}, "on_each_pair's_order": {"agree": 25, "disagree": 1, "too_close_to_tell": 10}}, "PBE0-D3(BJ) against ωB97M-V": {"on_each_member's_sign": {"agree": 9, "disagree": 0}, "on_each_pair's_order": {"agree": 32, "disagree": 0, "too_close_to_tell": 4}, "mean_difference": -0.967, "mean_absolute_difference_as_percent_of_the_mean_size": 3.7, "mean_absolute_difference_in_changes_between_members_as_percent_of_their_mean_size": 9.5}, "r²SCAN-D4 against ωB97M-V": {"on_each_member's_sign": {"agree": 9, "disagree": 0}, "on_each_pair's_order": {"agree": 30, "disagree": 0, "too_close_to_tell": 6}, "mean_difference": -3.31, "mean_absolute_difference_as_percent_of_the_mean_size": 10.1, "mean_absolute_difference_in_changes_between_members_as_percent_of_their_mean_size": 34.5}, "LC-ωPBE-D3(BJ) against ωB97M-V": {"on_each_member's_sign": {"agree": 9, "disagree": 0}, "on_each_pair's_order": {"agree": 32, "disagree": 0, "too_close_to_tell": 4}, "mean_difference": 4.8, "mean_absolute_difference_as_percent_of_the_mean_size": 8.2, "mean_absolute_difference_in_changes_between_members_as_percent_of_their_mean_size": 23.3}, "ωB97M-V in C-PCM against ωB97M-V": {"on_each_member's_sign": {"agree": 9, "disagree": 0}, "on_each_pair's_order": {"agree": 26, "disagree": 1, "too_close_to_tell": 9}, "mean_difference": 0.256, "mean_absolute_difference_as_percent_of_the_mean_size": 7.5, "mean_absolute_difference_in_changes_between_members_as_percent_of_their_mean_size": 23.1}}}, {"quantity": "the path's highest free energy above the separate reactants at 25 °C, in kJ/mol", "methods_and_checks": ["Each cluster is a free molecule, whose name gives the bond that breaks after a dash, or as atoms 1 and 2 of its SMILES, and one step's rate isn't a film's etch rate. The functionals' values are def2-TZVPD single points by PySCF 2.15.1, in SMD water unless another continuum is named, on B3LYP-D4's structures, which a learned potential proposed, and with B3LYP-D4's vibrations. Any CCSD(T) is Psi4 1.11's DLPNO, with MP2's correction to the basis limit and ωB97M-V's solvation. The separate reactants are the cluster alone, and the etchant with its waters, each at 1 mol/L but for water, which is pure. Every method's barrier is along the path whose top is the lowest found by ωB97M-V, though it may start from a minimum beside that path, and every method's highest free energy is on that same path, which needn't be the lowest by the other methods. These calculations missed their check against measurements. ωB97M-V's barriers are 13 kJ/mol (17%) off on average for molecules in water, and order 49 of 53 clearly different pairs rightly, but its differences are about as far off as the measured ones are large. Against films' etch rates it's 27 kJ/mol (30%) off for Si, Ge and their compounds, and 44 (54%) too low for metals' oxides. It orders only 24 of 35 clear pairs of films rightly, and wrongly makes nitride faster than silica in dilute HF, and Ge slower than Si in H₂O₂.", "A metal starts with at most four neighbours here, fewer than it has in many solids, and so may react far more easily than its film. Its levels include its uptake of water, which is taken to be fast, so they aren't like for like with a nonmetal's. It can take up only the case's own few waters, which it shares with any second metal, so it may still have too few.", {"for": ["OH⁻", "H₃O⁺ (hydrolysis)"], "about": "Water's own path also runs in such a bath, so a barrier above water's doesn't mean that this etchant slows the step."}, {"for": ["HCl", "HBr"], "about": "The etchant's parts start together, and the cost of bringing them together from a dilute bath is left out."}, {"for": ["H₂O₂, as an oxidant"], "about": "In our oxidations by peroxides, ωB97M-V is on average 14 kJ/mol (about 12% of the barrier) above CCSD(T) at 100 highest saddles whose O–O is over 1.7 Å, by up to 49, but on average level with it at 292 shorter ones. So a barrier with a long O–O is probably too high, and its choice between two mechanisms with unlike O–O lengths is unreliable."}, {"for": ["H₂O₂, as an oxidant", "Br₂, as an oxidant"], "about": "The products' complex is the lowest oxidised form that was found, which may lie further steps beyond the last saddle."}], "members": [{"member": "water", "ωB97M-V": 38.6, "PBE0-D3(BJ)": 35.4, "r²SCAN-D4": 27.9, "LC-ωPBE-D3(BJ)": 42.7, "ωB97M-V in C-PCM": 28.4}, {"member": "OH⁻", "ωB97M-V": 3.8, "PBE0-D3(BJ)": 8.3, "r²SCAN-D4": 0.7, "LC-ωPBE-D3(BJ)": 13.5, "ωB97M-V in C-PCM": -14.0}, {"member": "H₃O⁺ (hydrolysis)", "ωB97M-V": 7.1, "PBE0-D3(BJ)": 15.6, "r²SCAN-D4": 3.4, "LC-ωPBE-D3(BJ)": 18.9, "ωB97M-V in C-PCM": -4.7}, {"member": "HF", "ωB97M-V": 8.2, "PBE0-D3(BJ)": 16.5, "r²SCAN-D4": 2.4, "LC-ωPBE-D3(BJ)": 16.5, "ωB97M-V in C-PCM": -7.6}, {"member": "H₃PO₄", "ωB97M-V": -21.9, "PBE0-D3(BJ)": -9.6, "r²SCAN-D4": -30.1, "LC-ωPBE-D3(BJ)": -10.9, "ωB97M-V in C-PCM": -29.5}, {"member": "HCl", "ωB97M-V": -33.4, "PBE0-D3(BJ)": -23.4, "r²SCAN-D4": -32.5, "LC-ωPBE-D3(BJ)": -23.4, "ωB97M-V in C-PCM": -53.8}, {"member": "HBr", "ωB97M-V": -31.8, "PBE0-D3(BJ)": -23.2, "r²SCAN-D4": -32.7, "LC-ωPBE-D3(BJ)": -21.9, "ωB97M-V in C-PCM": -51.3}, {"member": "H₂O₂, as an oxidant", "ωB97M-V": 134.4, "PBE0-D3(BJ)": 131.5, "r²SCAN-D4": 78.9, "LC-ωPBE-D3(BJ)": 165.8, "ωB97M-V in C-PCM": 121.8}, {"member": "Br₂, as an oxidant", "ωB97M-V": 65.7, "PBE0-D3(BJ)": 67.0, "r²SCAN-D4": 63.7, "LC-ωPBE-D3(BJ)": 69.8, "ωB97M-V in C-PCM": 51.5}], "agreement": {"margin": 4.0, "all methods": {"on_each_member's_sign": {"agree": 6, "disagree": 3}, "on_each_pair's_order": {"agree": 30, "disagree": 0, "too_close_to_tell": 6}}, "PBE0-D3(BJ) against ωB97M-V": {"on_each_member's_sign": {"agree": 8, "disagree": 0, "too_close_to_tell": 1}, "on_each_pair's_order": {"agree": 33, "disagree": 0, "too_close_to_tell": 3}, "mean_difference": 5.27, "mean_absolute_difference_as_percent_of_the_mean_size": 17.3, "mean_absolute_difference_in_changes_between_members_as_percent_of_their_mean_size": 11.0}, "r²SCAN-D4 against ωB97M-V": {"on_each_member's_sign": {"agree": 6, "disagree": 0, "too_close_to_tell": 3}, "on_each_pair's_order": {"agree": 30, "disagree": 0, "too_close_to_tell": 6}, "mean_difference": -9.89, "mean_absolute_difference_as_percent_of_the_mean_size": 26.3, "mean_absolute_difference_in_changes_between_members_as_percent_of_their_mean_size": 24.8}, "LC-ωPBE-D3(BJ) against ωB97M-V": {"on_each_member's_sign": {"agree": 8, "disagree": 0, "too_close_to_tell": 1}, "on_each_pair's_order": {"agree": 32, "disagree": 0, "too_close_to_tell": 4}, "mean_difference": 11.1, "mean_absolute_difference_as_percent_of_the_mean_size": 29.1, "mean_absolute_difference_in_changes_between_members_as_percent_of_their_mean_size": 12.7}, "ωB97M-V in C-PCM against ωB97M-V": {"on_each_member's_sign": {"agree": 6, "disagree": 2, "too_close_to_tell": 1}, "on_each_pair's_order": {"agree": 33, "disagree": 0, "too_close_to_tell": 3}, "mean_difference": -14.4, "mean_absolute_difference_as_percent_of_the_mean_size": 37.7, "mean_absolute_difference_in_changes_between_members_as_percent_of_their_mean_size": 8.7}}}, {"quantity": "the free energy of the whole reaction with the neutral reagent, between separate molecules with no explicit water at 25 °C, in kJ/mol", "methods_and_checks": ["Each cluster is a free molecule, whose name gives the bond that breaks after a dash, or as atoms 1 and 2 of its SMILES, and one step's rate isn't a film's etch rate. The functionals' values are def2-TZVPD single points by PySCF 2.15.1, in SMD water unless another continuum is named, on B3LYP-D4's structures, which a learned potential proposed, and with B3LYP-D4's vibrations. Any CCSD(T) is Psi4 1.11's DLPNO, with MP2's correction to the basis limit and ωB97M-V's solvation. The separate reactants are the cluster alone, and the etchant with its waters, each at 1 mol/L but for water, which is pure.", "Against eight measured equilibria, ωB97M-V's net reactions are 28 kJ/mol (109%) too favourable for the four in which HF replaces a borate's OH, and 6 (47%) off on average for the rest.", {"for": ["HF"], "about": "Against the NBS tables (Wagman et al., J. Phys. Chem. Ref. Data 11, Suppl. 2, 1982), ωB97M-V in SMD hydrates a lone HF 14 kJ/mol (43%) too weakly, and a water 4 kJ/mol (16%) too strongly, which by itself makes the side with HF too high."}], "members": [{"member": "water", "note": "The form of [NH2][In]([OH])([OH])<-[OH2] that is used has NH₃(In) and OH(In) in place of the named form's NH₂(In) and OH₂(In), since none was found that is clearly lower by ωB97M-V.", "ωB97M-V": 33.6, "PBE0-D3(BJ)": 36.9, "r²SCAN-D4": 33.9, "LC-ωPBE-D3(BJ)": 38.6, "CCSD(T)": 34.4, "ωB97M-V in C-PCM": 35.2}, {"member": "HF", "note": "The form of [NH2][In]([OH])([OH])<-[OH2] that is used has NH₃(In) and OH(In) in place of the named form's NH₂(In) and OH₂(In), since none was found that is clearly lower by ωB97M-V.", "ωB97M-V": -7.9, "PBE0-D3(BJ)": -3.6, "r²SCAN-D4": -9.3, "LC-ωPBE-D3(BJ)": -5.2, "CCSD(T)": -4.7, "ωB97M-V in C-PCM": -4.4}, {"member": "H₃PO₄", "note": "The form of [NH2][In]([OH])([OH])<-[OH2] that is used has NH₃(In) and OH(In) in place of the named form's NH₂(In) and OH₂(In), since none was found that is clearly lower by ωB97M-V.", "ωB97M-V": -9.5, "PBE0-D3(BJ)": -9.2, "r²SCAN-D4": -11.1, "LC-ωPBE-D3(BJ)": -6.4, "CCSD(T)": -8.4, "ωB97M-V in C-PCM": -1.9}, {"member": "HCl", "note": "The form of [NH2][In]([OH])([OH])<-[OH2] that is used has NH₃(In) and OH(In) in place of the named form's NH₂(In) and OH₂(In), since none was found that is clearly lower by ωB97M-V.", "ωB97M-V": -55.4, "PBE0-D3(BJ)": -56.3, "r²SCAN-D4": -55.3, "LC-ωPBE-D3(BJ)": -48.6, "CCSD(T)": -53.9, "ωB97M-V in C-PCM": -53.3}, {"member": "HBr", "note": "The form of [NH2][In]([OH])([OH])<-[OH2] that is used has NH₃(In) and OH(In) in place of the named form's NH₂(In) and OH₂(In), since none was found that is clearly lower by ωB97M-V.", "ωB97M-V": -68.9, "PBE0-D3(BJ)": -71.7, "r²SCAN-D4": -69.3, "LC-ωPBE-D3(BJ)": -62.2, "CCSD(T)": -68.0, "ωB97M-V in C-PCM": -68.1}, {"member": "H₂O₂, as an oxidant", "note": "The form of [NH2][In]([OH])([OH])<-[OH2] that is used has NH₃(In) and OH(In) in place of the named form's NH₂(In) and OH₂(In), since none was found that is clearly lower by ωB97M-V. The form of N[O][In]([OH])([OH])<-[OH2] that is used has NH₃(O) and OH(In) in place of the named form's NH₂(O) and OH₂(In), since none was found that is clearly lower by ωB97M-V.", "ωB97M-V": -70.1, "PBE0-D3(BJ)": -73.2, "r²SCAN-D4": -71.7, "LC-ωPBE-D3(BJ)": -73.2, "CCSD(T)": -72.5, "ωB97M-V in C-PCM": -75.5}, {"member": "Br₂, as an oxidant", "note": "The form of [NH2][In]([OH])([OH])<-[OH2] that is used has NH₃(In) and OH(In) in place of the named form's NH₂(In) and OH₂(In), since none was found that is clearly lower by ωB97M-V.", "ωB97M-V": -22.7, "PBE0-D3(BJ)": -23.7, "r²SCAN-D4": -24.8, "LC-ωPBE-D3(BJ)": -17.7, "CCSD(T)": -18.3, "ωB97M-V in C-PCM": -21.8}], "agreement": {"margin": 4.0, "all methods": {"on_each_member's_sign": {"agree": 5, "disagree": 0, "too_close_to_tell": 2}, "on_each_pair's_order": {"agree": 19, "disagree": 0, "too_close_to_tell": 2}}, "PBE0-D3(BJ) against ωB97M-V": {"on_each_member's_sign": {"agree": 6, "disagree": 0, "too_close_to_tell": 1}, "on_each_pair's_order": {"agree": 19, "disagree": 0, "too_close_to_tell": 2}, "mean_difference": 0.0143, "mean_absolute_difference_as_percent_of_the_mean_size": 5.9, "mean_absolute_difference_in_changes_between_members_as_percent_of_their_mean_size": 7.5}, "r²SCAN-D4 against ωB97M-V": {"on_each_member's_sign": {"agree": 7, "disagree": 0}, "on_each_pair's_order": {"agree": 19, "disagree": 0, "too_close_to_tell": 2}, "mean_difference": -0.957, "mean_absolute_difference_as_percent_of_the_mean_size": 2.8, "mean_absolute_difference_in_changes_between_members_as_percent_of_their_mean_size": 2.5}, "LC-ωPBE-D3(BJ) against ωB97M-V": {"on_each_member's_sign": {"agree": 7, "disagree": 0}, "on_each_pair's_order": {"agree": 19, "disagree": 0, "too_close_to_tell": 2}, "mean_difference": 3.74, "mean_absolute_difference_as_percent_of_the_mean_size": 12.1, "mean_absolute_difference_in_changes_between_members_as_percent_of_their_mean_size": 8.3}, "CCSD(T) against ωB97M-V": {"on_each_member's_sign": {"agree": 7, "disagree": 0}, "on_each_pair's_order": {"agree": 19, "disagree": 0, "too_close_to_tell": 2}, "mean_difference": 1.36, "mean_absolute_difference_as_percent_of_the_mean_size": 5.3, "mean_absolute_difference_in_changes_between_members_as_percent_of_their_mean_size": 5.4}, "ωB97M-V in C-PCM against ωB97M-V": {"on_each_member's_sign": {"agree": 6, "disagree": 0, "too_close_to_tell": 1}, "on_each_pair's_order": {"agree": 19, "disagree": 0, "too_close_to_tell": 2}, "mean_difference": 1.59, "mean_absolute_difference_as_percent_of_the_mean_size": 8.2, "mean_absolute_difference_in_changes_between_members_as_percent_of_their_mean_size": 9.5}}}]}